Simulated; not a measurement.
{"formula": "K2EuWO4(PO4)", "space_group": "Ibca", "property": "relaxed structure and formation energy", "method": {"name": "r²SCAN", "program": "dft", "known_error": "On oxides and halides in our tests, it missed measured formation enthalpies by 0.07 eV per atom and volumes by 1% on average. Its competing phases and elements may have used any of our builds. Put on one zero, their energies agreed within 0.13 meV per atom in nine of ten, but about one magnetic run in fifty ended in another state."}, "notes": ["A learned potential took the relaxation's first steps, and DFT finished it. No distortion of lower symmetry was looked for, except any that an order of spins or orbitals brings, so the crystal may be unstable against one.", "The values with spin–orbit coupling rest on a further run, with no atom moved and the spins started along c. All the others leave it out.", "The hull is built from a list of measured and predicted phases of these elements, in the same method. Most of those were relaxed by a learned potential and then loosely by DFT, which in a few left the potential's cell as it was.", "In our tests the cohesive energies of 22 transition metals missed by 0.4 eV per atom on average, and a compound carries its elements' errors in proportion.", "A label such as O1 counts that element's sites, in the structure's order.", "Our list of phases has no other structure of this formula, so none was compared.", "r²SCAN puts Eu's filled 4f levels too high, which narrows the gap of a compound of divalent Eu or closes it, and its volume can be 5% too small. It also binds trivalent Eu too weakly, by about 0.6 eV for each Eu atom beyond its usual error, in our test against measurement.", "Beside the open 4f shell of trivalent Ce, Eu or Yb, the gap in r²SCAN usually opens at the 4f levels, and was 4 to 8 times too narrow in our tests on five oxides.", "r²SCAN can choose the wrong magnetic order, or give one to a crystal that really has none."], "caution": "Some of these results are doubtful; see the notes after them.", "values": {"formation_energy_eV_per_atom": -2.673, "energy_above_hull_meV_per_atom": 0, "cohesive_energy_eV_per_atom": 5.59, "band_gap_eV": 0.7, "gap_is_direct": true, "least_direct_gap_eV": 0.7, "density_g_per_cm3": 4.47, "volume_Å3_per_atom": 16.39, "magnetic_order": "ferromagnetic", "kind_of_order_is_decided_in_this_method": false, "net_moment_μB_per_formula_unit": 6.0, "formation_energy_with_spin_orbit_eV_per_atom": -2.674, "band_gap_with_spin_orbit_eV": 0.68, "dimensions_of_bonding": 3, "is_polar": false, "nearest_neighbours_Å": {"P–O": 1.53, "W–O": 1.77, "Eu–O": 2.34, "K–O": 2.68}, "neighbours": {"K": "8 O at 2.68 to 3.25 Å [1 more O at 3.87 Å]", "Eu": "8 O at 2.34 to 2.49 Å", "W": "4 O (2 at 1.77 and 2 at 1.80 Å) [WO₄ tetrahedron]", "P": "4 O (2 at 1.53 and 2 at 1.55 Å)", "O1": "1 W at 1.77 Å and 3 K (1 at 2.68, 1 at 2.99 and 1 at 3.15 Å)", "O2": "1 P at 1.55 Å, 2 Eu at 2.34 and 2.49 Å and 1 K at 3.01 Å", "O3": "1 W at 1.80 Å, 1 Eu at 2.38 Å and 2 K at 2.98 and 3.25 Å", "O4": "1 P at 1.53 Å, 1 Eu at 2.44 Å and 2 K at 2.72 and 2.75 Å"}, "shortest_distances_of_other_pairs_Å": {"K–P": 3.44, "K–Eu": 3.85, "Eu–W": 3.87, "K–W": 3.9, "K–K": 3.99, "Eu–Eu": 4.0}, "lowest_mixture_of_other_formulas": [{"formula": "K3Eu(PO4)2", "space_group": "P2_1/m", "share_of_atoms": 0.538, "formation_energy_eV_per_atom": -2.698, "structure_is_from": "the Materials Project"}, {"formula": "KEuW2O8", "space_group": "C2/c", "share_of_atoms": 0.462, "formation_energy_eV_per_atom": -2.619, "structure_is_from": "the Materials Project"}], "energy_above_that_mixture_meV_per_atom": -11}, "measured": ["Measured at an unlisted temperature: a = 6.986 Å, b = 12.295 Å and c = 19.743 Å (Terebilenko et al., RSC Advances, 2022; COD 7244660). The relaxed volume is 0.5% larger. In the measured cell, the relaxed fractional coordinates put every atom within 0.07 Å of its measured place.", "Measured: volume 16.31 Å³/atom (293 K, diffraction)."], "structure": {"cell": {"a": 7.006, "b": 12.322, "c": 19.738}, "sites": [["K", "16f", 0.0341, 0.0775, 0.1562], ["Eu", "8d", 0.25, 0.3279, 0], ["W", "8e", 0, 0.25, 0.3322], ["P", "8d", 0.25, 0.0731, 0], ["O", "16f", 0.065, 0.1371, 0.7819], ["O", "16f", 0.0807, 0.1517, 0.0117], ["O", "16f", 0.2025, 0.215, 0.3835], ["O", "16f", 0.2204, 0.0011, 0.5613]], "relaxed_in": "r²SCAN", "before_relaxation": {"source": "a measured one from the Crystallography Open Database", "space_group": "Ibca", "cell": {"a": 6.986, "b": 12.295, "c": 19.743}, "sites": [["K", "16f", 0.0323, 0.0782, 0.1564], ["Eu", "8d", 0.25, 0.3263, 0], ["W", "8e", 0, 0.25, 0.3326], ["P", "8d", 0.25, 0.0716, 0], ["O", "16f", 0.0591, 0.1368, 0.7819], ["O", "16f", 0.0796, 0.1503, 0.0085], ["O", "16f", 0.2049, 0.2185, 0.3832], ["O", "16f", 0.2285, 0.0022, 0.561]]}}, "notes_on_the_results": {"notes": ["The lowest orders that were compared lie within 1 meV per magnetic atom of each other, so in this method the crystal would order only below about 10 K, if at all, unless other pairs of spins couple more strongly.", "Through its 8 O, Eu shares edges with 2 Eu and 2 P, and corners with 2 W and 2 P. Through its 4 O, W shares corners with 2 Eu. Through its 4 O, P shares edges with 2 Eu, and corners with 2 Eu. That count leaves out K.", "The formation energy is relative to bcc K, distorted bcc Eu (antiferromagnetic in r²SCAN), bcc W, black P (measured enthalpies usually start from red P or else from white P, which lies higher) and O₂ molecules.", "The relaxed crystal is itself among the listed phases, and the Materials Project or the COD lists a sample in its space group.", "Its Eu has a moment of about 6 μB, which marks it as trivalent, or nearly so. The real trivalent ion has no moment in its ground state, since its orbital moment, which is left out here, cancels its spin. r²SCAN also puts its one empty majority-spin 4f level at or just above the Fermi level, which closes any real gap or makes it far too narrow.", "The magnetic order is undecided, since the lowest states are too close to rank with confidence.", "The band gap is direct, at the zone-boundary point k = (0, 0, 1). Both edges of the gap belong to the majority spin. The conduction bands are as low at a point near k = (0.22, 0.4, 0), to within 0.01 eV. Here k is in the reciprocal axes of the conventional cell."]}, "run_times": {"relaxation_and_ground_state": ["The learned potential PET-OMat, first guess at the structure, which DFT may not use (52 atoms): 9 s on 4 vCPUs (Intel Xeon).", "r²SCAN single point, 20 runs (spin-polarised): from 17 s (52 atoms, 16 k-points) to 1.7 min (104 atoms, 16 k-points, light settings) on 16 vCPUs (AMD EPYC), summing to 17 min.", "r²SCAN relaxation (52 atoms, 24 k-points, spin-polarised, 7 steps): 60 s on 16 vCPUs (AMD EPYC).", "r²SCAN single point with band energies, 3 runs (52 atoms, spin-polarised): from 43 s (16 k-points, bands at 17 k-points) to 95 s (48 k-points, bands at 44 k-points) on 16 vCPUs (AMD EPYC), summing to 3.8 min.", "r²SCAN+SOC single point with band energies (52 atoms, 16 k-points, bands at 17 k-points): 2.1 min on 16 vCPUs (AMD EPYC).", "Together these used 6.4 vCPU-hours."]}}